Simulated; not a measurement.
{"formula": "Ti5Ir6Ga", "space_group": "Immm", "property": "magnetic ground state among collinear orders", "method": {"name": "r²SCAN", "program": "dft", "known_error": "On metals with no moment on V to Ni or in an f shell in our tests, it told rightly whether a magnet has a net moment or is an antiferromagnet in 4 of 7, gave moments to 7 of 18 that have no magnetic order, and made weak magnets' moments several times too large. Its competing phases and elements may have used any of our builds. Put on one zero, their energies agreed within 0.13 meV per atom in nine of ten, but about one magnetic run in fifty ended in another state."}, "notes": ["The moments are spins alone, and a site's is that within a sphere whose radius is about 0.4 of its atom's shortest bond.", "A label such as Ti1 counts that element's sites, in the structure's order.", "The values with spin–orbit coupling rest on a further run, with no atom moved and the spins started along c. All the others leave it out.", "r²SCAN can give a metal moments that are too large, or that the real one lacks, and can choose the wrong order."], "caution": "Some of these results are doubtful; see the notes after them.", "values": {"magnetic_order": "antiferromagnetic", "kind_of_order_is_decided_in_this_method": true, "net_moment_μB_per_formula_unit": 0.0, "site_moments_μB": {"Ti1": [0.47, -0.47], "Ti3": [0.23, -0.23]}, "with_spin_orbit": {"sizes_of_spin_moments_μB": {"Ti": {"from": 0.01, "to": 0.45}}}, "without_it_on_the_same_k_points": {"sizes_of_spin_moments_μB": {"Ti": {"from": 0.01, "to": 0.46}}}, "list_of_orders": [{"order": "the ground state's order (spins opposed in none of the Ti1–Ti1 pairs at 4.15 Å, all of the Ti3–Ti3 pairs at 4.68 Å and none of the Ti1–Ti1 pairs at 6.88 Å)", "energy_meV_per_magnetic_atom": -8.4}, {"order": "spins opposed in none of the Ti1–Ti1 pairs at 4.15 Å, half of the Ti3–Ti3 pairs at 4.68 Å and all of the Ti1–Ti1 pairs at 6.88 Å", "energy_meV_per_magnetic_atom": -7.1}, {"order": "spins opposed in all of the Ti1–Ti1 pairs at 4.15 Å and none at 6.88 Å (0.4 μB on only 1/3 of the Ti)", "energy_meV_per_magnetic_atom": -2.1}, {"order": "parallel spins", "energy_meV_per_magnetic_atom": 0}]}, "structure": {"cell": {"a": 4.15, "b": 6.874, "c": 12.345}, "sites": [["Ti", "2a", 0, 0, 0], ["Ti", "4i", 0, 0, 0.3262], ["Ti", "4j", 0.5, 0, 0.1524], ["Ir", "4h", 0, 0.2308, 0.5], ["Ir", "8l", 0, 0.2617, 0.1683], ["Ga", "2d", 0.5, 0, 0.5]], "relaxed_in": "r²SCAN", "starting_structure": "a calculated one from the Alexandria database"}, "ground_state": {"method": "r²SCAN", "program": "dft", "energy_above_hull_meV_per_atom": 4}, "notes_on_the_results": {"notes": ["By their coarse meshes of k-points, the list's energies can be several meV off.", "Spins are parallel out to 6.87 Å, and opposed in all of the Ti1–Ti1 pairs at 7.36 Å and in none at 8.03 Å. That leaves out the Ti atoms with smaller moments. The spins form alternating (001) layers, 6.2 Å apart.", "This is the lowest state found from 12 collinear starts. The list's distances and energies, per magnetic atom, are from rougher runs with fewer k-points, on the structure relaxed from parallel spins. With the two compared states relaxed and with the full k-points, this state lies 10.3 meV per magnetic atom below parallel spins. The list leaves out further states, from +3.7 up. The atoms that count as magnetic here are 1/5 of the Ti."]}}